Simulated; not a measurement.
{"formula": "Co3In2S2", "space_group": "R-3m", "property": "electron–phonon coupling and superconductivity", "method": {"name": "An attempt at harmonic phonons and their coupling to the electrons by linear response in r²SCAN, without spin–orbit coupling, and then at the isotropic Eliashberg equations, with an assumed μ* of 0.13, the conventional value (arXiv:cond-mat/9604124), which we take at the phonons' root mean square energy", "program": "dft", "known_error": "In our tests on 39 superconductors it gave 0.3 to 5.5 times the measured transition temperature, and typically 1.3 times, on 20 its λ was typically 1.5 times the value inferred from experiment, and a few metals that hardly superconduct, or don't, got transitions of up to 12 K."}, "notes": ["Spin fluctuations are left out, and if they are strong here they would lower the transition, or remove it.", "The remaining notes are on the crystal's structure and ground state.", "r²SCAN can give a metal moments that are too large, or that the real one lacks, and can choose the wrong order.", "r²SCAN puts the magnetic metals Cr, Fe and Co too low in energy beside many of their compounds, so this crystal's energy above the hull may be too high."], "caution": "Some of these results are doubtful; see the notes after them.", "structure": {"cell": {"a": 5.302, "c": 13.696}, "sites": [["Co", "9d", 0.5, 0, 0.5], ["In", "3a", 0, 0, 0], ["In", "3b", 0, 0, 0.5], ["S", "6c", 0, 0, 0.2779]], "relaxed_in": "r²SCAN", "starting_structure": "a measured one from the Crystallography Open Database"}, "values": {"electron_phonon_coupling_lambda": null, "superconducting_temperature_K": null}, "measured": ["The measured Sommerfeld coefficient is 42 mJ/K² per mole of formula units, from the heat capacity, on a single crystal (Lyu et al., arXiv:2609.24044, 2026).", "A measured coefficient includes the enhancement of the electrons' mass by phonons and by spin fluctuations."], "ground_state": {"method": "r²SCAN", "program": "dft", "energy_above_hull_meV_per_atom": 74, "magnetic_order": "antiferromagnetic"}, "notes_on_the_results": {"notes": ["No value is given. The ground state has moments, which a run in PBEsol didn't keep, and this calculation is of the crystal without them.", "The run for the linear response has 11.6 times as many states at the Fermi level as the ground state's, so its coupling could be that of another state. Relaxed again, its volume is 2.3% smaller. The run's numbers follow all the same. They may be far off.", "The DFT code relaxed the crystal again in r²SCAN, where its volume is 2.3% smaller. Linear response gave its harmonic phonons and their coupling to the electrons, on a mesh that stands for a supercell 13 Å wide. The electrons' smearing of 0.4 eV, with which the phonons were calculated, can hide a weak charge-density wave. For the sums over the Fermi surface, the phonons and their coupling were interpolated onto a much denser mesh.", "Coupling: λ = 0.43, with 0.79 states per eV per atom at r²SCAN's Fermi level. The phonons that couple have a logarithmic mean of 18.6 meV and a root mean square of 23.1 meV, so λ⟨ω²⟩ = 231 meV². That product goes inversely as the mass of the atoms that move, so it weighs light atoms most, and compares the strength of scattering only between crystals of like masses. The highest phonon is 52.0 meV.", "Phonons under 18.8 meV give half of λ. By wavevector, the 41% of the zone that couples most strongly gives half. The three lowest of the 21 branches give 14%. By the atoms that move, Co gives 0.23, In gives 0.13 and S gives 0.07.", "Transition: the isotropic Eliashberg equations give 0.58 K with an assumed repulsion of μ* = 0.13 at the phonons' root mean square energy, 1.2 K with 0.10 and 0.23 K with 0.16. McMillan's formula gives 0.68 K, and Allen and Dynes's 0.69 K.", "The anisotropic equations, which let the gap vary over the Fermi surface as it can in a clean crystal, and follow the density of states away from the Fermi level, give 0.62 K. At a quarter of that temperature, the middle 90% of the states at the Fermi level have gaps of 0.075 to 0.112 meV, a spread of 40% of their mean. With a transition under 1 K, that spread is unsure, and isn't among the values.", "The coupling makes the electrons 1 + λ = 1.43 times as heavy, and with that their heat capacity over the temperature is γ = 18.64 mJ/(mol K²) per formula unit. The bands alone give a plasma energy of E = 2.4 eV and a Fermi speed of v = 0.21 × 10⁶ m/s, in the mean over directions. Without defects, the London penetration depth is then ħc√(1 + λ)/E = 99 nm. Mitrović's fit gives a superconducting gap of Δ = 0.0887 meV for the isotropic transition, and so a coherence length of ħv/(πΔ(1 + λ)) = 343 nm.", "With an eighth of the points on the mesh for the Fermi surface, λ comes out within 1%, and the transition within 0.1 K. The full mesh's density of states is within 3% of the converged one. The phonons' own mesh wasn't refined. At q = (0, 0, 1.5) and q = (0.5, 0, 0.5) in the reciprocal axes of the cell that is given, where a distortion would double the primitive cell, the phonons are merely interpolated, so an instability there could be missed.", "The remaining notes are on the crystal's structure and ground state.", "In its magnetic order, a distortion strains the crystal by up to 0.6% and shifts atoms by up to 0.03 Å, which is averaged out in the structure that is given.", "The ground state's bands, in r²SCAN, touch or overlap only slightly, and that functional can close a real gap."]}, "run_times": {"this_property": ["r²SCAN single point, 2 runs (7 atoms): 5 s (108 k-points) and 14 s (1,024 k-points) on 4 vCPUs (Intel Xeon).", "r²SCAN relaxation (7 atoms, 7×7×7 k-mesh, 6 steps): 17 s on 4 vCPUs (Intel Xeon).", "r²SCAN DFPT electron–phonon coupling with its ground state, Boltzmann resistivity and Eliashberg equations (7 atoms, 432 k-points, 16-point q-mesh, 8,192-point fine k- and q-mesh): 41 min on 60 vCPUs (Intel Xeon).", "Together these used 41 vCPU-hours."]}}